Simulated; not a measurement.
{"formula": "Na2ErWO4(PO4)", "space_group": "Ibca", "property": "band gap", "method": {"name": "HSE06, without phonons or spin–orbit coupling, but for the values that name the coupling", "program": "our DFT code"}, "notes": ["Real 4f levels can lie within the gap, and absorb light below it.", "Coordinates of k are in the reciprocal axes of the conventional cell.", "The remaining notes are on the crystal's structure and ground state.", "Er is calculated as trivalent, with its 4f electrons held in the core, so their moment and levels are left out. Its PAW file is pslibrary's, regenerated with an added f projector that was set by agreement with VASP.", "The ground state's values with spin–orbit coupling are our DFT code's without it, plus the changes that VASP finds in r²SCAN, since our DFT code can't add it with our PAW files that hold 4f electrons in the core."], "values": {"band_gap_eV": 6.48, "gap_type": "direct", "valence_top_at": "Γ", "conduction_bottom_at": "Γ", "least_direct_gap_eV": 6.48, "band_gap_with_spin_orbit_eV": 6.43, "least_direct_gap_with_spin_orbit_eV": 6.43}, "structure": {"cell": {"a": 6.818, "b": 12.01, "c": 17.979}, "sites": [["Na", "16f", 0.0056, 0.055, 0.1543], ["Er", "8d", 0.25, 0.321, 0], ["W", "8e", 0, 0.25, 0.323], ["P", "8d", 0.25, 0.068, 0], ["O", "16f", 0.0402, 0.1292, 0.769], ["O", "16f", 0.0737, 0.1481, 0.0066], ["O", "16f", 0.2127, 0.2269, 0.3795], ["O", "16f", 0.2405, 0.0083, 0.5683]], "relaxed_in": "r²SCAN", "starting_structure": "a calculated one from the Materials Project"}, "ground_state": {"method": "r²SCAN", "program": "our DFT code", "energy_above_hull_meV_per_atom": 23, "band_gap_eV": 5.37, "band_gap_with_spin_orbit_eV": 5.32, "magnetic_order_without_4f_moments": "none"}, "notes_on_the_results": {"notes": ["The valence bands are as high at the zone-boundary point k = (0, 0, 1), to within 0.01 eV.", "The gap with spin–orbit coupling is HSE06's, less the 0.05 eV that the coupling takes from the gap in VASP's r²SCAN on this structure. That is only an estimate. The least direct gap with it is estimated in the same way. The coupling can't be added in our DFT code, since our PAW files with 4f electrons in the core are only scalar-relativistic."], "on_the_method": {"known_error": "In our tests on 35 oxides of early transition metals to which it gave over 4 eV, HSE06's gap was always wider than the measured one, mostly an edge of absorption, by 1.0 eV on average."}}, "run_times": {"this_property": ["Our DFT code, HSE06 single point with band energies (52 atoms, 16 k-points, bands at 4 k-points): 6.1 min on 32 vCPUs (AMD EPYC)."]}}